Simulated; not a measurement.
{"formula": "Ca3Ga2N4", "space_group": "C2/c", "property": "point defect", "of": {"defect": "Ga on N's site", "site": ["N", "8f", 0.1178, 0.325, 0.0185]}, "method": {"name": "r²SCAN supercell at one k-point, searched from several starting structures in PBEsol, relaxed in VASP, given its energies by single points in our DFT code, corrected for its size, and set against HSE06's band edges", "program": "VASP 6.6.1 for the supercells' structures, with our DFT code for their energies, our DFT code for the band edges and the permittivity, and pydefect 0.10.1 for the correction", "known_error": "This sort of defect wasn't checked systematically, but donors' levels deeper than 0.1 eV were 0.4 eV from measured ones on average, and anion vacancies' 0.6 eV; formation energies were 0.5 eV off for Schottky and Frenkel pairs, nearly all in halides, and a like calculation of neutral oxygen vacancies was 0.8 eV off. All those tests but the oxygen vacancies' had VASP's energies for the supercells, and not our DFT code's. The cells weren't relaxed again in our DFT code, which would usually change the energies only slightly. A capture's relaxation and emission peak are more sensitive to that."}, "notes": ["N₂ is taken as no richer than at 1000 K and 1 bar, and all else is at 0 K.", "The remaining notes are on the crystal's structure and ground state.", "The gap in r²SCAN is typically 20 to 30% too narrow, by our tests."], "values": {"host_band_gap_eV": 3.18, "stable_charges": [4, 2, 1, 0, -1, -2], "further_charges_may_be_stable": true, "transition_levels": [{"charges": "+4/+2", "above_valence_band_eV": null, "below_conduction_band_eV": null}, {"charges": "+2/+1", "above_valence_band_eV": 0.86, "below_conduction_band_eV": 2.32}, {"charges": "+1/0", "above_valence_band_eV": 1.26, "below_conduction_band_eV": 1.92}, {"charges": "0/-1", "above_valence_band_eV": 1.76, "below_conduction_band_eV": 1.42}, {"charges": "-1/-2", "above_valence_band_eV": 2.61, "below_conduction_band_eV": 0.57}], "formation_energy_with_fermi_level_at_valence_band_top_eV": {"+4": null, "+3": null, "+2": 2.23, "+1": 3.08, "0": 4.34, "-1": 6.1, "-2": 8.71}, "formation_energy_with_fermi_level_in_mid_gap_eV": 4.34, "growth_for_these_energies": {"favours_the_defect": "most", "chemical_potentials_from_elements_at_0_K_eV": {"Ga": -0.4, "N": -1.03}, "in_equilibrium_with": ["solid CaGaN from the Materials Project"]}, "opposite_growth": {"chemical_potentials_from_elements_at_0_K_eV": {"Ga": -0.6, "N": -1.03}, "in_equilibrium_with": ["N₂ gas at 1000 K and 1 bar", "solid Ca₃GaN₃ from the Materials Project"], "adds_to_formation_energy_eV": 0.21}, "unpaired_electrons": {"+4": null, "+2": 0, "+1": 1, "0": 2, "-1": 1, "-2": 0}, "capture_of_a_carrier": {"charge_before": -1, "captures": "hole", "zero_phonon_line_eV": 1.76, "relaxation_energy_eV": 0.6, "mean_phonon_energy_meV": 47, "huang_rhys_factor": null, "classical_barrier_to_nonradiative_capture_eV": null, "emission_peak_if_radiative_eV": 1.17, "emission_width_at_300_K_eV": 0.46}}, "structure": {"cell": {"a": 10.628, "b": 8.321, "c": 5.553, "beta": 91.19}, "sites": [["Ca", "4e", 0, 0.1016, 0.25], ["Ca", "8f", 0.1163, 0.3647, 0.5449], ["Ga", "8f", 0.203, 0.1192, 0.9054], ["N", "8f", 0.1178, 0.325, 0.0185], ["N", "8f", 0.158, 0.0812, 0.568]], "relaxed_in": "r²SCAN", "starting_structure": "a measured one from the Crystallography Open Database"}, "ground_state": {"method": "r²SCAN", "program": "our DFT code", "energy_above_hull_meV_per_atom": 0, "magnetic_order": "none"}, "notes_on_the_results": {"notes": ["Charges from +4 to −2 were calculated, in a supercell of 72 atoms whose images lie 10.0 Å apart. There, at one mean-value k-point, away from Γ, VASP relaxed 23 defect structures with PBEsol, and then, with r²SCAN, the best at each charge that the defect held. A relaxation stops, often at its first step in the second functional, once it is predicted to gain under 4 meV more in the first or 8 meV in the second, and that gain is counted. One that runs out of steps may have up to 50 meV left. The size correction (after Kumagai and Oba) uses a static permittivity of 16 to 23 by axis. Of two sites it is on the one that is lowest at a charge of −2, by 1.72 eV in PBEsol. Its other charges were started only there, and on another site its levels may differ.", "Aligned by the mean electrostatic potential, HSE06's valence-band top lies 0.49 eV below r²SCAN's, and its conduction-band bottom 0.14 eV above r²SCAN's, whose gap is 2.55 eV with the supercell's settings. Unless it is said below, a deep level stays put while those edges move, so its depth changes by that edge's shift.", "The formation energies and levels are from single points in our DFT code with r²SCAN, at the same k-point, on the structures that VASP relaxed: the perfect cell's and the defect's at charges of +4, +3, +2, +1, 0, −1 and −2, and also as the trapped hole distorts it. The elements' energies are our DFT code's too, as the chemical potentials are. The structures, the spins, the orbitals that decide which states count and the relaxation that follows a capture are VASP's. So are r²SCAN's own gap and band edges above.", "At a charge of −2, it has 2 Ga at 2.30 to 2.34 Å and 5 Ca at 2.58 to 2.90 Å, where N had 2 Ga at 2.00 to 2.04 Å and 5 Ca at 2.53 to 2.94 Å, and lies 0.3 Å off the site. At a charge of −1, with one unpaired electron and 47% of the atoms' spin on one Ga, it has 2 Ga at 2.33 to 2.36 Å and 5 Ca at 2.61 to 2.93 Å, where N had 2 Ga at 2.00 to 2.04 Å and 5 Ca at 2.53 to 2.94 Å, and lies 0.3 Å off the site. At a charge of 0, with two unpaired electrons and 41% of the atoms' spin on one Ga, it has 2 Ga at 2.40 Å and 5 Ca at 2.62 to 3.03 Å, where N had 2 Ga at 2.00 to 2.04 Å and 5 Ca at 2.53 to 2.94 Å, and lies 0.3 Å off the site. At a charge of +1, with one unpaired electron and 39% of the atoms' spin on one Ga, it has 2 Ga at 2.41 Å and 5 Ca at 2.62 to 3.16 Å, where N had 2 Ga at 2.00 to 2.04 Å and 5 Ca at 2.53 to 2.94 Å, and lies 0.3 Å off the site. At a charge of +2, it has 2 Ga at 2.41 to 2.47 Å and 5 Ca at 2.70 to 3.38 Å, where N had 2 Ga at 2.00 to 2.04 Å and 5 Ca at 2.53 to 2.94 Å, and lies 0.4 Å off the site.", "At a charge of −1 the defect can capture a hole from the valence-band top, which frees 1.76 eV. The atoms then move, by 2.4 amu^½ Å in mass-weighted distance, and give 0.60 eV to phonons, so the emission peaks at 1.17 eV. Of that relaxation, 0.23 eV is the correction for the cell's size, mostly for the ions' polarisation beyond it. The motion and its forces are only those within the cell. By the forces that set off that motion, the phonons' mean energy is 47 meV. That makes the band 0.39 eV wide at half its height in the cold, and 0.46 eV at 300 K. The classical barrier to capture and the Huang–Rhys factor are too sensitive to the small forces that were left on the initial structure to be given. Any error in HSE06's gap passes into these energies. Stiff modes rule the phonons' mean energy, so a Huang–Rhys factor made from it would be a lower bound. In our tests in GaN, this method's emission peaks were 0.15 to 0.9 eV too low.", "A separate search, for the crystal's doping limits, found this defect lower at a charge of +4 and +3 (for a charged state, that is VASP's energy plus the two codes' difference in this study), though perhaps on another site. So a stable charge or a level may be missing or wrong here.", "The size correction reaches 1.9 eV, so the energy at a charge of +4 is less sure. Its structure at a charge of +4 isn't described here, and may differ by bonds that are broken or made. No charge more positive than +4 was calculated, though it may reach one, so a level may be missing, and the formation energy too high. Each charge's spin was chosen in PBEsol, at a k-point that splits degenerate levels, so a higher one may be the true one. Only the nearest neighbours are listed, so longer bonds may be left out. HSE06 often makes so wide a gap too narrow, by a few tenths of an eV or, in the widest, by over 2 eV, so levels may lie further from one edge or both than is given, and one just inside the true gap may be missed. The edges' error also passes into the formation energies of charged states, and of those with a shallow or localised carrier.", "At some charges this defect may have a lower structure than the one that is described here, on this site or another. So the values that this is likeliest to change aren't given, and the others are for the structures that were found."]}, "run_times": {"this_property": ["Our DFT code, r²SCAN single point, 10 runs: from 9 s (18 atoms, 36 k-points) to 1.7 min (72 atoms, 1 k-point, spin-polarised) on 4 vCPUs, summing to 7.8 min.", "Our DFT code, HSE06 single point (18 atoms, 36 k-points): 60 s on 16 vCPUs (AMD EPYC).", "Our DFT code, r²SCAN single point with band energies, 2 runs (18 atoms, 90 k-points): 18 s (bands at 4 k-points) and 18 s (bands at 14 k-points) on 4 vCPUs.", "Our DFT code, r²SCAN DFPT Γ-point phonons, permittivity and Born charges with their ground state (18 atoms, 72 k-points, further k-points of its own for the field's response): 47 s on 16 vCPUs (AMD EPYC).", "pydefect, finite-size charge corrections, 33 runs: 2 to 6 s each on 4 vCPUs, summing to 1.8 min.", "Its runs, timed or not, include those on the perfect crystal, and any on an element, but not those behind its hull of competing phases."]}}